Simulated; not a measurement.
{"formula": "LiInTe2", "space_group": "I-42d", "property": "relaxed structure and ground state", "method": {"name": "r²SCAN", "program": "VASP 6.6.1", "in_general": "The crystal is relaxed with density functional theory in VASP, a plane-wave PAW code, using r²SCAN, a meta-GGA functional, with spin. DFT starts from a learned potential's guess (PET-MAD or PET-OMat) where that lies near the starting structure, and from the starting structure too where the guess goes far. A few collinear magnetic orders are tried wherever a moment survives, and the relaxation keeps the starting symmetry unless such an order lowers it. All this is at 0 K, for perfectly ordered crystals, without zero-point energy, spin–orbit coupling, a Hubbard U or long-range dispersion forces. VASP gives the energies, forces and stresses, and our own optimiser moves the atoms and the cell, with the stress corrected for the finite cutoff.", "caveats": ["Spin–orbit coupling, which is left out, may narrow this gap. In our tests on 257 tellurides, pooled over methods from PBE and r²SCAN to hybrids and G₀W₀, it took 0.2 eV off the gap in the median, and up to 0.6."]}, "values": {"volume_Å3_per_atom": 33.79, "density_g_per_cm3": 4.63, "formation_energy_eV_per_atom": -0.784, "cohesive_energy_eV_per_atom": 2.91, "band_gap_eV": 1.88, "least_direct_gap_eV": 1.88, "magnetic_order": "none"}, "structure": {"cell": {"a": 6.532, "c": 12.671}, "sites": [["Li", "4a", 0, 0, 0], ["In", "4b", 0, 0, 0.5], ["Te", "8d", 0.2474, 0.25, 0.125]], "relaxed_in": "r²SCAN", "starting_structure": "a calculated one from the Materials Project", "before_relaxation": {"space_group": "I-42d", "cell": {"a": 6.487, "c": 12.648}, "sites": [["Li", "4a", 0, 0, 0], ["In", "4b", 0, 0, 0.5], ["Te", "8d", 0.2435, 0.25, 0.125]]}}, "notes_on_the_results": {"notes": ["Relaxed LiInTe₂: space group I-42d, 8 atoms in the primitive cell, 33.79 Å³ per atom, 4.63 g/cm³", "Neighbours: Li has 4 Te at 2.79 Å [LiTe₄ tetrahedron]. In has 4 Te at 2.81 Å [InTe₄ tetrahedron]. Te has 2 Li at 2.79 Å and 2 In at 2.81 Å.", "Formation energy: −0.784 eV per atom, from bcc Li (space group Im-3m), tetragonal In (space group I4/mmm) and trigonal Te (space group P3_121).", "Magnetism: no moments survive from a start with parallel spins.", "Band gap (r²SCAN): 1.88 eV, direct, at Γ. Spin–orbit coupling, which is left out, may narrow this gap. In our tests on 257 tellurides, pooled over methods from PBE and r²SCAN to hybrids and G₀W₀, it took 0.2 eV off the gap in the median, and up to 0.6."]}, "run_times": {"this_calculation": ["VASP, r²SCAN single point, 2 runs (8 atoms): 93 s (16 k-points, spin-polarised, light settings) and 2.9 min (75 k-points) on 4 vCPUs (AMD EPYC).", "The learned potential PET-OMat, finite-difference Hessian to precondition DFT's relaxation (8 atoms): 16 s on 4 vCPUs (Intel Xeon).", "VASP, r²SCAN relaxation (8 atoms, 16 k-points, 3 steps): 3.9 min on 16 vCPUs (AMD EPYC).", "VASP, r²SCAN single point with band energies (8 atoms, 32 k-points, bands at 42 k-points): 2.2 min on 16 vCPUs (AMD EPYC).", "Together these used 1.9 vCPU-hours."]}}